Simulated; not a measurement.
{"formula": "Ba6IrAg", "space_group": "P-31c", "property": "magnetic moments under pressure", "method": {"name": "r²SCAN, from cells of slightly less and more volume with the shape and atoms relaxed, at 0 K", "program": "dft", "known_error": "In our tests of r²SCAN on three strongly magnetic metals, the net moment's fall with pressure was within 12% of the measured one in two of them, but three times too small in YFe₂, and in 29 crystals whose d ln m/d ln V was 1 or more, another meta-GGA found no magnetic order in half, and typically differed by a factor of two in the rest."}, "notes": ["The values leave out spin–orbit coupling.", "The remaining notes are on the crystal's structure and ground state.", "r²SCAN can give a metal moments that are too large, or that the real one lacks, and can choose the wrong order."], "caution": "The crystal's structure or ground state is in some doubt; see the notes after the results.", "structure": {"cell": {"a": 7.923, "c": 15.257}, "sites": [["Ba", "12i", 0.0013, 0.3144, 0.6172], ["Ir", "2b", 0, 0, 0], ["Ag", "2c", "1/3", "2/3", 0.25]], "relaxed_in": "r²SCAN", "starting_structure": "a calculated one from the Alexandria database"}, "values": {"log_moment_slope_with_log_volume": -0.02, "hydrostatic_bulk_modulus_GPa": 11.6}, "ground_state": {"method": "r²SCAN", "program": "dft", "energy_above_hull_meV_per_atom": 23, "magnetic_order": "ferromagnetic", "kind_of_order_is_decided_in_this_method": false}, "notes_on_the_results": {"notes": ["With 2% less and more volume (steps of 0.02 in ln V), and the shape and atoms relaxed, in the same magnetic order, the pressure changes by +0.24 and −0.22 GPa, which is a bulk modulus of 11.6 GPa. Each 1% of volume changes a by 0.35% and c by 0.30%.", "The integral of the spin density's size, which is 0.26 μB per atom, changes by −0.16% when squeezed and by −0.23% when stretched, so d ln m/d ln V is −0.02. The net moment changes by +0.061 and −0.072 μB per formula unit.", "The remaining notes are on the crystal's structure and ground state.", "The magnetic order is undecided, since a rougher run with opposed spins, which are slight within the atomic spheres, ended near or below parallel spins and wasn't followed up."]}, "run_times": {"this_property": ["r²SCAN relaxation in a fixed cell, 5 runs (16 atoms, 150 k-points, spin-polarised): from 83 s (1 step) to 2.4 min (3 steps) on 16 vCPUs, summing to 8.5 min."]}}